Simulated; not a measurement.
{"formula": "GaP", "space_group": "F-43m", "property": "a dopant's or impurity's charge states, levels and formation energy", "of": {"defect": "Bi on P's site"}, "series": ["Guests on P's site in GaP (F-43m)", "Bi on P's site in different crystals"], "results": {"r²SCAN": {"method": {"name": "r²SCAN supercell at one k-point, searched from several starting structures in PBEsol, corrected for its size, and set against HSE06's band edges, with the energies of the states that are stable or nearly so from a larger supercell of 128 atoms", "program": "VASP 6.6.1 for the supercells and the alignment of the band edges, and our DFT code for the host's permittivities, gap in HSE06 and competing phases, with our own scripts for the search, the relaxations and the size correction", "known_error": "As it's run here, against 16 measured levels of s and p elements on a site (12 in Si or Ge), this method was 0.09 eV off on average, or 7% of the gap (34% at worst), where guessing mid-gap is 31% off. That passed our mark. It gave no value for 2 more. The tests of the method as it's run here weren't blind: the calculation, and our rules for which values count, were refined after results on those cases had been seen, though nothing was fitted to them. Formation energies were checked only for 8 interstitial 3d metals in Si, and were 0.43 eV (16%) from measured ones on average, and mostly too low.", "formation_energies": "They are VASP's, all lowered by 0.04 eV, which is our DFT code's difference from it on single points at a charge of 0, each with its own elements. That is because VASP's PAW files here are lighter."}, "values": {"host_band_gap_in_HSE06_eV": 2.26, "stable_charges": [0], "further_charges_may_be_stable": true, "transition_levels": [], "formation_energy_with_fermi_level_at_valence_band_top_eV": {"0": 0.95, "-2": 6.21}, "formation_energy_with_fermi_level_in_mid_gap_eV": 0.95, "growth_for_these_energies": {"favours_the_defect": "most", "chemical_potentials_from_elements_at_0_K_eV": {"Bi": -0.05, "P": -1.05}, "in_equilibrium_with": ["solid GaBi from the Materials Project"]}}, "bader_charges": {"method": "Bader's partition of r²SCAN's density in our DFT code, on VASP's structures and spins, in units of e. They are usually much smaller than formal charges.", "by_the_cell's_charge": {"0": {"guest": -0.41, "atom_that_it_replaces": -0.92, "nearest_neighbours": [{"element": "Ga", "count": 4, "mean_charge": 0.78, "in_the_perfect_crystal": 0.92}]}}}, "second_code": {"method": "Our DFT code repeated the stable states in r²SCAN as single points on VASP's structures and spins, with its own PAW files and its own energies of the elements. It then searched each for a lower electronic state, with the spin free and the atoms held. The structures, the band edges, any change in a larger supercell and any hydrogen-like estimate are taken from the first calculation, so those aren't checked.", "formation_energy_from_the_elements_in_mid_gap": {"VASP_eV": 1.99, "dft_eV": 1.95, "difference_as_percent": -2.3}, "search_by_charge": {"0": "It found no state more than 0.05 eV lower."}}}, "HSE06": {"method": {"name": "HSE06 supercell at one k-point, with the atoms relaxed from where r²SCAN left them after a search in PBEsol, and corrected for its size, with r²SCAN's changes of energy in a larger supercell of 128 atoms", "program": "Our DFT code, after the semilocal runs in VASP 6.6.1, with our own scripts for the search, the relaxations and the size correction", "known_error": "As it's run here, against 18 measured levels of s and p elements on a site (13 in Si or Ge), this method was 0.08 eV off on average, or 9% of the gap (36% at worst), and mostly too high, where guessing mid-gap is 32% off. That passed our mark. The tests of the method as it's run here weren't blind: the calculation, and our rules for which values count, were refined after results on those cases had been seen, though nothing was fitted to them."}, "values": {"host_band_gap_eV": 2.26, "stable_charges": [1, 0], "transition_levels": [{"charges": "+1/0", "above_valence_band_eV": 0.14, "below_conduction_band_eV": 2.12}]}}, "DD-RSH-CAM": {"method": {"name": "DD-RSH-CAM supercell at one k-point, with the atoms relaxed from where r²SCAN left them after a search in PBEsol, and corrected for its size, with r²SCAN's changes of energy in a larger supercell of 128 atoms", "program": "Our DFT code, after the semilocal runs in VASP 6.6.1, with our own scripts for the search, the relaxations and the size correction", "known_error": "As it's run here, against 16 measured levels of s and p elements on a site (13 in Si or Ge), this method was 0.10 eV off on average, or 10% of the gap (42% at worst), and mostly too high, where guessing mid-gap is 31% off. That passed our mark. It gave no value for 2 more. The tests of the method as it's run here weren't blind: the calculation, and our rules for which values count, were refined after results on those cases had been seen, though nothing was fitted to them."}, "values": {"host_band_gap_eV": 2.31, "stable_charges": [1, 0], "transition_levels": [{"charges": "+1/0", "above_valence_band_eV": 0.24, "below_conduction_band_eV": 2.07}], "capture_of_a_carrier": {"charge_before": 1, "captures": "electron", "zero_phonon_line_eV": 2.07, "relaxation_energy_eV": 0.2, "mean_phonon_energy_meV": 33, "huang_rhys_factor": 5.9, "classical_barrier_to_nonradiative_capture_eV": 4.48, "emission_peak_if_radiative_eV": 1.87, "emission_width_at_300_K_eV": 0.25}}}}, "formation_energy_from_the_elements_in_mid_gap": {"about": "The guest comes from its element at 0 K, and any atom that it replaces returns to its own, so no compound limits their chemical potentials. The Fermi level is in the middle of HSE06's gap, and each method has its own lowest charge there. The elements have r²SCAN's structures and magnetic orders in each method, but for weak moments and moves worth under 0.05 eV, and any change that r²SCAN found in a larger supercell is added in each. Unless it's noted otherwise, the r²SCAN and rev-vdW-DF2 values are VASP's, shifted by our DFT code's difference from it on single points in r²SCAN. The HSE06 value comes from the same code and supercells as its levels, with no dispersion forces. The rev-vdW-DF2 value comes from single points in VASP on r²SCAN's structures and spins, at each charge within 0.5 eV of the lowest in r²SCAN. HSE06's and rev-vdW-DF2's formation energies haven't been checked against measurements.", "r²SCAN": {"program": "VASP, shifted towards our DFT code", "charge": 0, "energy_eV": 1.95}, "HSE06": {"program": "our DFT code", "charge": 0, "energy_eV": 1.93, "by_charge_with_fermi_level_at_valence_band_top_eV": {"+1": 1.78, "0": 1.93}}, "rev-vdW-DF2": {"program": "VASP, shifted towards our DFT code", "charge": 0, "energy_eV": 1.93}, "agreement": {"on_the_sign": "they agree", "spread_eV": 0.02, "spread_as_percent_of_the_mean_size": 1}}, "explaining_quantities": {"about": "These are for the first supercell, and the charges that came out stable, except those whose energy is only an estimate. Each functional relaxes from the last one's structure, and stops once it's predicted to gain under 8 meV more (16 in r²SCAN, after its first step), so distances may be a few hundredths of an Å off its own minimum, or still the last one's. One k-point can split bonds that should be equal, by as much as 6% for a soft centre in a narrow gap, and so a splitting of that size doesn't show a real distortion. A guest's move off its site may be false too. Orbitals are Kohn–Sham ones at the supercell's one k-point, which misses the band edges, and count from that functional's own valence-band top with no correction for the cell's charge, so they aren't transition levels. The nearest atoms needn't all be bonded.", "host_band_edges_on_r²SCAN's_structure_with_the_mean_potentials_aligned": {"r²SCAN": {"valence_band_top_eV": 0.0, "conduction_band_bottom_eV": 1.85}, "HSE06": {"valence_band_top_eV": -0.25, "conduction_band_bottom_eV": 2.01}}, "host_static_permittivity_in_r²SCAN_principal_values": [11.4, 11.4, 11.4], "r²SCAN": {"moments_and_shares": "within VASP's atomic spheres", "nearest_atoms_of_the_replaced_atom_Å": {"Ga": [2.36, 2.36, 2.36, 2.36]}, "by_charge": {"0": {"no_atom_moved_in_this_functional": true, "nearest_atoms_Å": {"Ga": [2.58, 2.58, 2.58, 2.58]}, "guest_off_its_site_Å": 0.0, "largest_move_of_a_host_atom_Å": 0.22, "the_cell's_moment_μB": 0, "highest_filled_orbital": {"eV": 0.12, "percent_on_the_guest": 21}, "lowest_empty_orbital": {"eV": 2.22, "percent_on_the_guest": 1}}}}, "HSE06": {"moments_and_shares": "Hirshfeld's and Voronoi's, in our DFT code", "nearest_atoms_of_the_replaced_atom_Å": {"Ga": [2.36, 2.36, 2.36, 2.36]}, "by_charge": {"+1": {"nearest_atoms_Å": {"Ga": [2.58, 2.58, 2.66, 2.66]}, "guest_off_its_site_Å": 0.04, "largest_move_of_a_host_atom_Å": 0.28, "the_cell's_moment_μB": 1, "moment_on_the_guest_μB": 0.25, "highest_filled_orbital": {"eV": -0.05, "percent_on_the_guest": 12}, "lowest_empty_orbital": {"eV": 0.54, "percent_on_the_guest": 22}}, "0": {"no_atom_moved_in_this_functional": true, "nearest_atoms_Å": {"Ga": [2.58, 2.58, 2.58, 2.58]}, "guest_off_its_site_Å": 0.0, "largest_move_of_a_host_atom_Å": 0.22, "the_cell's_moment_μB": 0, "highest_filled_orbital": {"eV": 0.06, "percent_on_the_guest": 14}, "lowest_empty_orbital": {"eV": 2.65, "percent_on_the_guest": 1}}}}, "DD-RSH-CAM": {"moments_and_shares": "Hirshfeld's and Voronoi's, in our DFT code", "nearest_atoms_of_the_replaced_atom_Å": {"Ga": [2.36, 2.36, 2.36, 2.36]}, "by_charge": {"+1": {"nearest_atoms_Å": {"Ga": [2.59, 2.59, 2.66, 2.66]}, "guest_off_its_site_Å": 0.04, "largest_move_of_a_host_atom_Å": 0.28, "the_cell's_moment_μB": 1, "moment_on_the_guest_μB": 0.25, "highest_filled_orbital": {"eV": -0.03, "percent_on_the_guest": 12}, "lowest_empty_orbital": {"eV": 0.69, "percent_on_the_guest": 22}}, "0": {"no_atom_moved_in_this_functional": true, "nearest_atoms_Å": {"Ga": [2.58, 2.58, 2.58, 2.58]}, "guest_off_its_site_Å": 0.0, "largest_move_of_a_host_atom_Å": 0.22, "the_cell's_moment_μB": 0, "highest_filled_orbital": {"eV": 0.08, "percent_on_the_guest": 15}, "lowest_empty_orbital": {"eV": 2.71, "percent_on_the_guest": 1}}}}}, "structure": {"host": {"relaxed_in": "r²SCAN", "relaxed_by": "our DFT code", "cell": {"a": 5.452}, "sites": [["Ga", "4a", 0, 0, 0], ["P", "4c", 0.25, 0.25, 0.25]], "starting_structure": "a measured one from the Crystallography Open Database"}, "defect_in_r²SCAN": {"supercell_vectors_Å": [[-8.178, 0.0, 8.178], [0.0, 8.178, 8.178], [-8.178, 8.178, 0.0]], "the_16_nearest_atoms_from_the_guest_by_charge_Å": {"0": [["Ga", -1.49, 1.49, 1.48], ["Ga", 1.49, -1.48, 1.49], ["Ga", 1.48, 1.49, -1.49], ["Ga", -1.49, -1.48, -1.49], ["P", 2.75, 0.01, 2.75], ["P", -0.01, -2.75, 2.75], ["P", 2.75, -2.75, 0.0], ["P", 0.0, -2.75, -2.75], ["P", -2.75, 0.01, -2.75], ["P", -0.01, 2.75, -2.75], ["P", -2.75, 2.75, -0.01], ["P", 0.01, 2.76, 2.75], ["P", -2.76, -2.75, 0.0], ["P", 2.75, 2.76, 0.01], ["P", 2.75, 0.0, -2.76], ["P", -2.76, 0.0, 2.76]]}}}, "notes": {"on all the methods": ["Charges from +2 to −2 were calculated, in a supercell of 54 atoms whose images lie 11.6 Å apart. There, at one mean-value k-point, away from Γ, VASP relaxed 30 defect structures with PBEsol, and then, with r²SCAN, the best at each charge that the defect held. A relaxation stops, often at its first step in the second functional, once it is predicted to gain under 4 meV more in the first or 8 meV in the second (16 after its first step), and that gain is counted. One that runs out of steps may have up to 50 meV left. The size correction (after Kumagai and Oba) uses a static permittivity of 11.4. Of the structures in PBEsol, 12 began from random distortions, at charges of +2, +1 and 0. Where PBEsol left other forms near the best there, the lowest few were relaxed in r²SCAN too. Last, one in PBEsol began from the best structure of a nearby charge. That stage found no clearly lower state that is counted.", "Spin–orbit coupling is left out, and could move a level in the 6p shell of Bi by half an eV or more, though hardly one in its 6s shell.", "An electron that might trap itself beside it wasn't sought.", "Only the nearest neighbours are listed, so longer bonds may be left out.", "Every value leaves out spin–orbit coupling, which in r²SCAN narrows the host's gap by 0.03 eV (1%).", "The host was relaxed with its symmetry kept. On a coarser k-mesh that both codes took, VASP's gap with the supercell's PAW files differs from our DFT code's in HSE06 by +0.000 eV (+0.0%), and in DD-RSH-CAM by +0.011 eV (+0.5%).", "DD-RSH-CAM's share of exact exchange comes from the electronic permittivity in r²SCAN, and wasn't made self-consistent. Fitted to the screening in the random-phase approximation on r²SCAN's bands, its inverse range is 1.25 Å⁻¹.", "The search can still miss a lower structure. In 91 settled defects of a random sample, twelve further random starting structures at each charge that they held lowered the least energy at some Fermi level by over 0.1 eV in 11, in r²SCAN's first supercell. The median of those falls was 0.4 eV (17% of the gap), and the largest 1.9 eV. Counting unstable charges too, 27 of 424 states fell by over 0.1 eV. This record's values include no such further random structures.", "To scale any error here, 0.1 eV is 4.4% of this crystal's gap in HSE06. The tests and other runs of ours that the methods' notes cite mostly used earlier builds of the programs."], "on r²SCAN": ["At a charge of +2, HSE06's search found another spin lower, by up to 0.21 eV. That may not have been run or counted in r²SCAN, so its energy there may be too high, and a level wrong or missing.", "Aligned by the mean electrostatic potential, HSE06's valence-band top lies 0.25 eV below r²SCAN's, and its conduction-band bottom 0.16 eV above r²SCAN's, whose gap is 1.85 eV with the supercell's settings. Unless it is said below, a deep level stays put while those edges move, so its depth changes by that edge's shift.", "With r²SCAN, VASP also relaxed the states that are stable or nearly so in a larger supercell, of 128 atoms whose images lie 15.4 Å apart, and corrected them likewise. That changed their energies by −0.11 eV at 0. The results include those changes, while the structures are the first cell's. Any other charge takes the change of the nearest one that was repeated. Counting from the valence-band top, the first cell alone gave no level in the gap. A still larger cell might move the formation energy by up to as much again, either way.", "The defect is neutral at every Fermi level, with no level in the gap. No positive state was found to be stable in the gap (though the crossing (+2/0) lies only 0.16 eV inside the valence band). No negative state was found to be stable in the gap (though the crossing (0/−2) lies only 0.37 eV inside the conduction band).", "At a charge of 0, it has 4 Ga at 2.58 Å, where P had 4 Ga at 2.36 Å.", "At a charge of −2 it or the atoms near it can rearrange, but the best such structure that was found misses being stable by 0.74 eV where it comes nearest: it has 4 Ga at 2.62 to 3.15 Å, where P had 4 Ga at 2.36 Å, and lies 0.6 Å off the site, and one Ga atom has moved 1.4 Å away from the defect's site.", "These further numbers aren't settled. A state at a charge of +1 isn't counted, since a carrier is too loosely held for this method to be trusted on its energy. If it is counted, then by r²SCAN's own states, at +2, +1, 0 and −2, (+1/0) lies 0.05 eV above the valence-band top. A carrier in a wide orbital is counted from its band edge there, and moves with it from r²SCAN to HSE06. The energy of so spread a hole depends on the cell. At its one k-point, the perfect crystal's highest filled level lies 0.12 eV below the valence-band top.", "At a charge of +2, where it isn't stable, the last carriers may be the band's own, which only so small a cell holds near the defect.", "The chemical potentials rest on energies at 0 K in r²SCAN, by our DFT code, of the elements, the host and any competing phases, each relaxed within its symmetry and searched for lower magnetic states in small cells. Those phases were picked from lists of known and predicted crystals by earlier calculations and learned potentials' estimates, so one may have been missed. Unmeasured cells that seem to be only the host with a little of the guest weren't counted.", "The formation energy depends only on the difference between the two chemical potentials, and other pairs may give the same.", "The potentials depend on a compound of which our lists have no measured structure. If it isn't really so stable, the defect would usually cost less."], "on HSE06": ["Our DFT code then relaxed the perfect cell and five of the defect's structures in HSE06, on the same lattice. The perfect cell's atoms hardly moved. The valence-band top is the perfect cell's highest level, moved by HSE06's step from its k-point to the true top, and the gap of 2.3 eV is HSE06's by our DFT code.", "At each structure's end our DFT code searched for a lower electronic state, with the net spin free. The atoms were held in that search, so it can miss a state that is lower only once they have moved. At a charge of +2 the state that counts is that search's, with no net spin, and lies 0.21 eV below the state with two unpaired electrons from which the search began, which is part of its gain on relaxing.", "With r²SCAN, VASP also relaxed the states that are stable or nearly so in a larger supercell, of 128 atoms whose images lie 15.4 Å apart, and corrected them likewise. That changed their energies by −0.11 eV at 0. HSE06 wasn't run in that cell, and its energies at those charges are given the same changes. Any other charge takes the change of the nearest one that was repeated.", "As the Fermi level rises through the gap, the defect's charge goes from +1 to 0. (+1/0) lies 0.14 eV above the valence-band top and 2.12 eV below the conduction-band bottom. No negative state was found to be stable in the gap (though the crossing (0/−2) lies only 0.41 eV inside the conduction band).", "Counting from the valence-band top, the study from r²SCAN's energies, in the same gap, has no level in the gap.", "At a charge of 0, it has 4 Ga at 2.58 Å, where P had 4 Ga at 2.36 Å. At a charge of +1, with one unpaired electron and 47% of the atoms' spin on one Bi and two P, it has 4 Ga at 2.58 to 2.66 Å, where P had 4 Ga at 2.36 Å.", "The defect's own relaxation in HSE06 gained 0.23 eV at +2, 0.01 eV at +1, 0.00 eV at 0 and 0.01 eV at −2."], "on DD-RSH-CAM": ["Our DFT code then relaxed the perfect cell and five of the defect's structures in DD-RSH-CAM, on the same lattice. The perfect cell's atoms hardly moved. The valence-band top is the perfect cell's highest level, moved by DD-RSH-CAM's step from its k-point to the true top, and the gap of 2.3 eV is DD-RSH-CAM's by our DFT code. DD-RSH-CAM's share of exact exchange falls from 100% at short range to 11% at long range, which is the inverse of the crystal's electronic permittivity, and is half way between at 0.4 Å.", "At each structure's end our DFT code searched for a lower electronic state, with the net spin free. The atoms were held in that search, so it can miss a state that is lower only once they have moved. At a charge of +2 the state that counts is that search's, with no net spin, and lies 0.21 eV below the state with two unpaired electrons from which the search began, which is part of its gain on relaxing.", "With r²SCAN, VASP also relaxed the states that are stable or nearly so in a larger supercell, of 128 atoms whose images lie 15.4 Å apart, and corrected them likewise. That changed their energies by −0.11 eV at 0. DD-RSH-CAM wasn't run in that cell, and its energies at those charges are given the same changes. Any other charge takes the change of the nearest one that was repeated.", "As the Fermi level rises through the gap, the defect's charge goes from +1 to 0. (+1/0) lies 0.24 eV above the valence-band top and 2.07 eV below the conduction-band bottom. No negative state was found to be stable in the gap (though the crossing (0/−2) lies only 0.36 eV inside the conduction band).", "Counting from the valence-band top, the study from r²SCAN's energies, in HSE06's gap of 2.3 eV, has no level in the gap.", "At a charge of 0, it has 4 Ga at 2.58 Å, where P had 4 Ga at 2.36 Å. At a charge of +1, with one unpaired electron and 47% of the atoms' spin on one Bi and two P, it has 4 Ga at 2.59 to 2.66 Å, where P had 4 Ga at 2.36 Å.", "At a charge of −2 it can rearrange, but the best such structure that was found misses being stable by 0.72 eV where it comes nearest: it has 4 Ga at 2.62 to 3.07 Å, where P had 4 Ga at 2.36 Å, and lies 0.7 Å off the site, and one Ga atom has moved 1.4 Å away from the defect's site.", "The defect's own relaxation in DD-RSH-CAM gained 0.23 eV at +2, 0.01 eV at +1, 0.00 eV at 0 and 0.02 eV at −2.", "At a charge of +1 the defect can capture an electron from the conduction-band bottom, which frees 2.07 eV. The atoms then move, by 1.4 amu^½ Å in mass-weighted distance, and give 0.20 eV to phonons, so the emission peaks at 1.87 eV. Of that relaxation, 0.03 eV is the correction for the cell's size, mostly for the ions' polarisation beyond it. The motion and its forces are only those within the cell. By the forces that set off that motion, the phonons' mean energy is 33 meV, and so the Huang–Rhys factor is 5.9. That makes the band 0.19 eV wide at half its height in the cold, and 0.25 eV at 300 K. The two states' parabolas cross 4.5 eV up, which is the classical barrier to capture without light. Any error in DD-RSH-CAM's gap passes into these energies. Stiff modes rule the phonons' mean energy, so the Huang–Rhys factor is a lower bound. This hybrid's light, as it's calculated here, wasn't checked against measurement."]}, "run_times": ["HSE06 single point, with a search for lower states, in our DFT code (54 atoms): 87 s on 8 vCPUs (AMD EPYC).", "HSE06 relaxation, with a search for lower states, in our DFT code, 6 runs (54 atoms): 44 to 780 s each on 8 vCPUs (AMD EPYC).", "HSE06 band edges of the host in our DFT code (2 atoms): 6 s on 16 vCPUs (AMD EPYC).", "DD-RSH-CAM single point, with a search for lower states, in our DFT code, 2 runs (54 atoms): 106 to 125 s each on 8 vCPUs (AMD EPYC, Intel Xeon).", "DD-RSH-CAM relaxation, with a search for lower states, in our DFT code, 6 runs (54 atoms): 57 to 4,457 s each on 8 vCPUs (AMD EPYC, Intel Xeon).", "DD-RSH-CAM band edges of the host in our DFT code (2 atoms): 6 s on 16 vCPUs (AMD EPYC).", "HSE06 single point of a reference in our DFT code, 2 runs (2 to 4 atoms): 9 to 16 s each on 8 vCPUs (AMD EPYC).", "r²SCAN single point, with a search for lower states, in our DFT code, 2 runs (54 atoms): 28 to 50 s each on 8 vCPUs (AMD EPYC, Intel Xeon).", "r²SCAN single point of a reference in our DFT code, 2 runs (2 to 4 atoms): 3 to 6 s each on 8 vCPUs (AMD EPYC)."]}